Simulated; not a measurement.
{"formula": "ErNi2P2", "space_group": "I4/mmm", "property": "optical response and colour of a metal", "method": {"name": "r²SCAN", "program": "our DFT code", "known_error": "In our tests on 21 metals, its reflectance near 633 nm missed the measured one by 4 percentage points in the median, but by 19 to 28 in copper, TiN and AuAl₂, and in an earlier test by 38 in VN."}, "notes": ["The spectrum is that of independent particles, without local fields or spin–orbit coupling. The free electrons' damping isn't calculated, but taken as 0.1 eV. The transitions between bands are smeared by 0.1 eV, and their lifetimes, which would smooth peaks and dips, are left out.", "A reflectance is a flat surface's at normal incidence, and the colour is that of its mirror reflection in daylight. They and ε are means over polarisations. The film is free-standing and has that mean ε, and the sunlight is AM1.5G. The sphere is far smaller than the wavelength, and a value for a range is a mean over photon energy.", "The 4f electrons of Er are held in the core, so every transition from or to them is missing.", "The lowest plasmon is taken as the first energy at which ε₁ rises through zero with an ε₂ under 2, or under 5 if that zero is sharp. The strongest peak of energy loss can lie far higher. Over 8 eV ε₁ often grazes zero, so the plasmon can be many eV wide, and another zero could have counted. Its energy hasn't been tested against measurement.", "The remaining notes are on the crystal's structure and ground state.", "Er is calculated as trivalent, with its 4f electrons held in the core, so their moment and levels are left out. Its PAW file is pslibrary's, regenerated with an added f projector that was set by agreement with VASP."], "values": {"unscreened_plasma_energy_of_free_electrons_eV": 4.29, "least_unscreened_plasma_energy_over_polarisations_eV": 4.08, "polarisation_of_plasmon_and_onset": "along c", "lowest_plasmon_eV": 18.93, "interband_onset_eV": null, "reflectance_percent": {"450 nm": 44, "550 nm": 43, "633 nm": 48, "650 nm": 49}, "permittivity_at_633_nm": {"ε1": 1.5, "ε2": 13}, "interband_ε2": {"0.5 eV": 13, "0.75 eV": 28, "1 eV": 29, "1.25 eV": 31, "1.5 eV": 19, "2 eV": 12, "3 eV": 12, "5 eV": 7.8}, "colour_CIELAB": {"L*": 72, "a*": 3, "b*": 0, "C*": 3}, "sunlight_absorbed_by_an_opaque_piece_percent": 48, "daylight_through_a_10_nm_film_percent": 34, "width_of_hyperbolic_range_eV": 0.0, "absorption_of_a_small_sphere_in_water_um2_per_um3": {"400 to 700 nm": 16, "700 to 1350 nm": 6.0}, "mean_interband_ε2_from_800_to_2500_nm": 26}, "structure": {"cell": {"a": 3.838, "c": 9.266}, "sites": [["Er", "2a", 0, 0, 0], ["Ni", "4d", 0, 0.5, 0.25], ["P", "4e", 0, 0, 0.3769]], "relaxed_in": "r²SCAN", "starting_structure": "a calculated one from the Materials Project"}, "ground_state": {"method": "r²SCAN", "program": "our DFT code", "energy_above_hull_meV_per_atom": 0, "magnetic_order_without_4f_moments": "none"}, "notes_on_the_results": {"notes": ["The free electrons' plasma energy is 4.29 eV (4.1 across c and 4.7 along c). The plasmon is given for light polarised along c, where the crystal conducts best. That polarisation's ε₁ first rises through zero at 0.62 eV, but with an ε₂ of 38 that is too damped to count as a plasmon. The lowest zero that is sharp, or has little loss, is the plasmon at 18.93 eV.", "Up to 8 eV, the mean ε₂ of the transitions between bands has local peaks of 33 at 1.2 eV, 9.3 at 5.7 eV and 12 at 7.0 eV. For light polarised along c, the ε₂ of the transitions between bands is already over 1 at 0.3 eV, the lowest energy that is looked at, so no onset is given. A clear window, in which it stays under 1 just above the plasmon, is looked for only where the plasmon lies under 5 eV.", "At 633 nm, by axis, ε is 4.9 + 14i across c and −5.3 + 11i along c. Depending on the polarisation, it reflects 43% across c and 56% along c, a contrast of 13 points.", "The absorption of a small sphere of it in water has no strong, clear peak between 0.5 and 5 eV, but rises to 48 μm² per μm³ by 5 eV. The sphere's plasmon needs ε₁ near −3.5 and a small ε₂.", "From 1.47 eV to 2.38 eV, ε₁ is negative for one polarisation and positive for another, and that is the widest of several such stretches. But to count as hyperbolic it has to be larger in size than ε₂ in both, and no such range is 0.05 eV wide. Within that stretch it comes nearest at 2.00 eV, where ε is 5.0 + 14i across c and −3.8 + 10i along c."]}, "run_times": {"this_property": ["Our DFT code, r²SCAN single point with independent-particle optics (5 atoms, 864 k-points, 37 empty bands): 3.5 min on 4 vCPUs (AMD EPYC)."]}}